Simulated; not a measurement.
{"formula": "AuAs2", "space_group": "C2/c", "property": "plasma frequency and Fermi velocity", "method": {"name": "r²SCAN", "program": "The DFT code and BoltzTraP2 26.3.1", "known_error": "In our tests on 28 metals, its plasma frequencies missed the measured ones by 13% in the median and were mostly too high, most of all in the magnets Fe and FeSn, at 1.7 and 2.6 times the measured."}, "notes": ["BoltzTraP2 interpolated the bands from 447 irreducible k-points. The sums over the Fermi surface are at 300 K, without spin–orbit coupling. The plasma frequency is Drude's, unscreened. All electrons are taken to have one mean free path λ, which isn't calculated. Correlations that make electrons heavier are left out."], "structure": {"cell": {"a": 7.294, "b": 6.533, "c": 6.556, "beta": 122.91}, "sites": [["Au", "4c", 0.25, 0.25, 0], ["As", "8f", 0.1979, 0.1185, 0.3389]], "relaxed_in": "r²SCAN", "starting_structure": "a calculated one, made by putting other elements into a structure from the Materials Project or the Crystallography Open Database and relaxing it with the learned potential PET-OMat"}, "values": {"plasma_frequency_eV": 4.5, "rms_fermi_velocity_1e5_m_per_s": 6.54, "resistivity_times_mean_free_path_1e-16_ohm_m2": 17.6, "lowest_plasma_frequency_eV": 2.35, "highest_plasma_frequency_eV": 5.62, "resistivity_times_mean_free_path_along_best_axis_1e-16_ohm_m2": 11.9, "resistivity_times_mean_free_path_along_worst_axis_1e-16_ohm_m2": 46.2}, "ground_state": {"method": "r²SCAN", "program": "dft", "energy_above_hull_meV_per_atom": 5, "magnetic_order": "none"}, "notes_on_the_results": {"notes": ["The plasma frequency is 5.62 eV along c, 4.87 along b and 2.35 normal to the bc plane, with a root mean square of 4.50. On their own k-mesh, these sums have 0.40 states per eV and atom at the Fermi level.", "The resistivity times λ is 11.9 × 10⁻¹⁶ Ω m² along c, 15.4 along b and 46.2 normal to the bc plane, with a harmonic mean of 17.6."]}, "run_times": {"this_property": ["r²SCAN single point with band energies, 3 runs (6 atoms, 360 k-points): from 9 s (bands at 172 k-points) to 19 s (bands at 320 k-points) on 16 vCPUs (AMD EPYC), summing to 40 s.", "BoltzTraP2, band interpolation and Boltzmann transport, 2 runs (6 atoms, 2 bands): 6 s (172 irreducible k-points) and 7 s (447 irreducible k-points) on 4 vCPUs (AMD EPYC).", "Together these used 12 vCPU-minutes."]}}